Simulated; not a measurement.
{"formula": "Ba4Nb2TeO12", "space_group": "R3m", "property": "point defect", "of": {"defect": "Dy on Ba's site", "site": ["Ba", "3a", 0, 0, 0]}, "method": {"name": "HSE06 supercell at one k-point, with the atoms held where r²SCAN left them after a search in PBEsol, and corrected for its size, with the 4f electrons of Dy held in the core, as many as Dy³⁺ has", "program": "VASP 6.6.1, with our DFT code for the band gap and the permittivities, and pydefect 0.10.1 for the correction", "known_error": "This sort of defect wasn't checked systematically, but donors' levels deeper than 0.1 eV were 0.3 eV from measured ones on average, and anion vacancies' 0.5 eV; any level at which the 4f shell of Dy gains or loses an electron is missing, and so is any charge that needs one."}, "notes": ["The 4f electrons of Dy are held in the core, so any band edge, level or trapping that they would bring is left out.", "This Dy has its usual valence at a charge of +1, so at −1 the last electrons may be trapped on the host's atoms beside it. Only the nearest neighbours are listed, so longer bonds may be left out.", "In such a compound of Nb, HSE06's gap may be too wide as well as too narrow, and the levels' depths err with it.", "The remaining notes are on the crystal's structure and ground state.", "In a wide-gap oxide of Ti, V, Nb, Ta, Mo or W, the gap in r²SCAN is typically 0 to 15% below the measured edge of absorption, by our tests."], "structure": {"cell": {"a": 5.793, "c": 28.393}, "sites": [["Ba", "3a", 0, 0, 0], ["Ba", "3a", 0, 0, 0.1478], ["Ba", "3a", 0, 0, 0.4228], ["Ba", "3a", 0, 0, 0.576], ["Nb", "3a", 0, 0, 0.2854], ["Nb", "3a", 0, 0, 0.8642], ["Te", "3a", 0, 0, 0.7063], ["O", "9b", 0.161, 0.839, 0.7402], ["O", "9b", 0.1695, 0.8305, 0.5023], ["O", "9b", 0.1711, 0.8289, 0.9172], ["O", "9b", 0.1721, 0.8279, 0.3299]], "relaxed_in": "r²SCAN", "starting_structure": "a guess, made by putting other elements into another crystal's structure, and relaxing or resizing it with learned potentials"}, "values": {"host_band_gap_eV": 4.43, "stable_charges": [1, -1], "transition_levels": [{"charges": "+1/-1", "above_valence_band_eV": 2.61, "below_conduction_band_eV": 1.82}]}, "ground_state": {"method": "r²SCAN", "program": "our DFT code", "energy_above_hull_meV_per_atom": 1, "magnetic_order": "none"}, "notes_on_the_results": {"notes": ["Charges from +1 to −1 were calculated, in a supercell of 57 atoms whose images lie 10.0 Å apart. There, at one mean-value k-point, away from Γ, VASP relaxed 14 defect structures with PBEsol, and then, with r²SCAN, the best at each charge that the defect held. A relaxation stops, often at its first step in the second functional, once it is predicted to gain under 4 meV more in the first or 8 meV in the second, and that gain is counted. One that runs out of steps may have up to 50 meV left. The size correction (after Kumagai and Oba) uses a static permittivity of 17 to 35 by axis. Of three sites it is on the one that is lowest at a charge of +1, by 0.23 and 0.98 eV in PBEsol. Its other charges were started only there, and on another site its levels may differ. Of the four sites that Ba has, only three were calculated.", "VASP then ran HSE06 on three of the defect's structures and on the perfect cell, with the atoms held. Those are the states that were stable in r²SCAN or might become so, and the hybrid hasn't tested any other charge. The valence-band top is the perfect cell's highest level, moved by r²SCAN's step from its k-point to the true top, and the gap of 4.4 eV is HSE06's by our DFT code. These values leave out spin–orbit coupling, which narrows the ground state's gap by 0.02 eV.", "As the Fermi level rises through the gap, the defect's charge goes from +1 to −1. (+1/−1) lies 2.61 eV above the valence-band top and 1.82 eV below the conduction-band bottom. It takes more than one electron at once (negative U), and there the charge 0 lies 0.68 eV higher.", "Counting from the valence-band top, the study from r²SCAN's energies, in the same gap, has (+1/−1) at 2.74 eV.", "At a charge of +1, it has 8 O at 2.25 to 2.99 Å, where Ba had 12 O at 2.71 to 2.91 Å (of which 4 O are now 3.23 to 3.36 Å away), and lies 0.5 Å off the site. At a charge of −1, it has 7 O at 2.26 to 2.80 Å, where Ba had 12 O at 2.71 to 2.91 Å (of which 5 O are now 3.23 to 3.44 Å away), and lies 0.4 Å off the site, and 3 O atoms have moved 0.6 to 0.7 Å towards the defect's site."]}, "run_times": {"this_property": ["Our DFT code, r²SCAN single point (19 atoms, 32 k-points): 12 s on 4 vCPUs (AMD EPYC).", "Our DFT code, HSE06 single point with band energies (19 atoms, 25 k-points, bands at 3 k-points): 44 s on 16 vCPUs (AMD EPYC).", "Our DFT code, r²SCAN single point with band energies (19 atoms, 64 k-points, bands at 4 k-points): 14 s on 4 vCPUs (AMD EPYC).", "Our DFT code, r²SCAN DFPT Γ-point phonons, permittivity and Born charges with their ground state (19 atoms, 32 k-points, further k-points of its own for the field's response): 43 s on 16 vCPUs (AMD EPYC).", "pydefect, finite-size charge corrections, 14 runs: 2 to 3 s each on 4 vCPUs, summing to 30 s.", "Its runs, timed or not, include those on the perfect crystal, and the semilocal search for the defect's structures."]}}